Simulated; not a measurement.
{"formula": "Sc7Mg2Co2", "space_group": "Imm2", "property": "magnetic ground state among collinear orders", "method": {"name": "r²SCAN", "program": "dft", "known_error": "On metals of V to Ni other than oxides and halides in our tests, it told rightly whether a magnet has a net moment or is an antiferromagnet in 82 of 96, made strong magnets' net moments 14% too large on average, and gave moments to 13 of 22 that have no magnetic order. Its competing phases and elements may have used any of our builds. Put on one zero, their energies agreed within 0.13 meV per atom in nine of ten, but about one magnetic run in fifty ended in another state."}, "notes": ["The moments are spins alone, and a site's is that within a sphere whose radius is about 0.4 of its atom's shortest bond.", "A label such as Sc1 counts that element's sites, in the structure's order.", "The polarisation is averaged over about 0.1 eV.", "Moments that are too large can reverse the polarisation's sign, as they do in iron.", "r²SCAN puts the magnetic metals Cr, Fe and Co too low in energy beside many of their compounds, so one that has been made can seem unstable, most of all where that element is among its competing phases.", "In our tests r²SCAN made most magnetic metals' net moments too large, a few by over half. A weak moment can be several times too large, and even a large one may not be real."], "caution": "Some of these results are doubtful; see the notes after them.", "structure": {"cell": {"a": 3.198, "b": 15.284, "c": 9.868}, "sites": [["Sc", "2a", 0, 0, 0], ["Sc", "4d", 0, 0.1792, 0.4698], ["Sc", "4d", 0, 0.3372, 0.6697], ["Sc", "4d", 0, 0.3503, 0.2812], ["Mg", "2a", 0, 0, 0.6287], ["Mg", "2b", 0, 0.5, 0.8493], ["Co", "4d", 0, 0.1856, 0.9734]], "relaxed_in": "r²SCAN", "starting_structure": "a calculated one from the Alexandria database"}, "values": {"magnetic_order": "ferrimagnetic", "kind_of_order_is_decided_in_this_method": true, "net_moment_μB_per_formula_unit": 0.21, "magnetisation_T": 0.01, "site_moments_μB": {"Sc1": -0.24, "Sc2": -0.08, "Sc3": -0.09, "Sc4": -0.08, "Co": 0.9}, "spin_polarisation_at_fermi_level_percent": 25, "list_of_orders": [{"order": "parallel spins on Co", "energy_meV_per_magnetic_atom": 0}, {"order": "spins opposed in none of the Co–Co pairs at 3.20 Å, none at 5.55 Å and all at 5.67 Å (no moment on Sc)", "energy_meV_per_magnetic_atom": 4.6}, {"order": "spins opposed in none of the Co–Co pairs at 3.20 Å, half at 5.55 Å and all at 5.67 Å (no moment on Sc)", "energy_meV_per_magnetic_atom": 6.0}, {"order": "spins opposed in all of the Co–Sc1 pairs at 2.85 Å, half of the Co–Co pairs at 3.20 Å, 1/4 at 5.55 Å and none at 5.67 Å (0.2 μB on only half of the Sc and 0.5 μB on Co)", "energy_meV_per_magnetic_atom": 55}]}, "ground_state": {"method": "r²SCAN", "program": "dft", "energy_above_hull_meV_per_atom": 121}, "notes_on_the_results": {"notes": ["By their coarse meshes of k-points, the list's energies can be several meV off.", "The sites' moments are largely cancelled by an opposed spin that is spread over the other atoms and between them.", "This is the lowest state found from 11 collinear starts. The list's distances and energies, per Co, are from rougher runs with fewer k-points, on the structure relaxed from parallel spins. With the full k-points, and relaxed only where that promised a gain, the best other state whose large spins aren't parallel lies 6.7 meV per Co higher. The list leaves out further states, from +6.8 up."]}}